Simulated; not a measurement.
{"formula": "NiPtO4", "space_group": "Cmmm", "property": "phonon spectrum", "method": {"name": "harmonic phonons by finite displacements in r²SCAN+U", "program": "The DFT code for the forces and phonopy 4.13 for the interpolation, with our own scripts for the force constants and sums", "known_error": "In our tests on crystals that r²SCAN makes magnetic metals, the highest optical frequency at Γ, without any longitudinal shift, was typically 4% from the measured one and at worst 19% (12 crystals), but it gave a stable ferromagnet (hcp Co) a large imaginary mode in two programs."}, "notes": ["The force constants are from frozen waves at 9 distinct wavevectors, on a superlattice that is at least 9 Å across.", "The electrons are smeared by 0.15 eV, which weakens any anomaly that comes from the Fermi surface.", "The sums over the modes are given whether or not the crystal survives to each temperature, and leave out anharmonicity, thermal expansion, the electrons' part and the spins' part.", "The k-points can move a metal's low modes far: in our tests a denser mesh raised one by half in one metal, and made a large imaginary one real in another.", "The spectrum is that of this magnetic state, and weak moments that the real metal lacks could hide an instability.", "An instability that the Fermi surface causes between the calculated wavevectors could be missed, as could a weak one to a uniform strain.", "The Debye temperature is that of a Debye spectrum with the same mean frequency, and can lie far from the usual one, which rests on the sound waves.", "Wavevectors q are in the reciprocal axes of the conventional cell.", "The values leave out spin–orbit coupling.", "The remaining notes are on the crystal's structure and ground state.", "The magnetic orders were compared without spin–orbit coupling, which is strong on Pt, and can change which is lowest.", "r²SCAN+U can choose the wrong magnetic order, or give one to a crystal that really has none."], "caution": "Some of these results are doubtful; see the notes after them.", "structure": {"cell": {"a": 6.256, "b": 6.513, "c": 3.072}, "sites": [["Ni", "2a", 0, 0, 0], ["Pt", "2c", 0.5, 0, 0.5], ["O", "4h", 0.1961, 0, 0.5], ["O", "4i", 0, 0.3091, 0]], "relaxed_in": "r²SCAN+U (U = 2.4 eV on Ni)", "starting_structure": "a calculated one from the Open Quantum Materials Database"}, "values": {"has_imaginary_modes": false, "highest_frequency_cm-1": 744, "optical_frequencies_at_gamma_cm-1": [90, 179, 228, 243, 274, 356, 369, 428, 569, 570, 606, 627, 671, 687, 702], "frequencies_at_zone_boundary_cm-1": {"q = (1, 0, 0)": [74, 91, 99, 171, 195, 218, 263, 271, 295, 387, 429, 580, 587, 617, 643, 667, 676, 693], "q = (1/2, 1/2, 0)": [81, 107, 140, 157, 159, 230, 230, 252, 337, 380, 493, 545, 583, 597, 641, 666, 688, 733], "q = (1, 0, 1/2)": [144, 170, 185, 209, 227, 245, 269, 280, 332, 334, 512, 518, 568, 579, 606, 628, 682, 740], "q = (0, 0, 1/2)": [168, 171, 202, 223, 243, 256, 268, 281, 331, 349, 503, 520, 574, 578, 619, 624, 692, 734], "q = (1/2, 1/2, 1/2)": [168, 177, 192, 194, 226, 226, 241, 307, 334, 345, 412, 557, 561, 582, 601, 654, 691, 744]}, "dispersion_cm-1": {"(ζ, 0, 0)": {"ζ = 0": [0, 0, 0, 90, 179, 228, 243, 274, 356, 369, 428, 569, 570, 606, 627, 671, 687, 702], "ζ = 1/4*": [22, 37, 95, 119, 170, 232, 244, 267, 352, 369, 456, 561, 569, 612, 619, 678, 688, 717], "ζ = 1/2*": [53, 69, 146, 159, 166, 232, 247, 252, 339, 374, 493, 545, 571, 610, 623, 682, 691, 729], "ζ = 3/4*": [83, 87, 118, 163, 195, 223, 253, 257, 317, 383, 456, 573, 577, 613, 635, 671, 693, 706], "ζ = 1": [74, 91, 99, 171, 195, 218, 263, 271, 295, 387, 429, 580, 587, 617, 643, 667, 676, 693]}, "(0, ζ, 0)": {"ζ = 0": [0, 0, 0, 90, 179, 228, 243, 274, 356, 369, 428, 569, 570, 606, 627, 671, 687, 702], "ζ = 1/4": [22, 39, 67, 111, 179, 229, 250, 274, 340, 379, 428, 569, 573, 615, 623, 670, 682, 706], "ζ = 1/2*": [33, 74, 118, 146, 176, 200, 254, 270, 320, 388, 428, 572, 588, 615, 637, 664, 669, 704], "ζ = 3/4*": [62, 88, 114, 173, 180, 206, 266, 266, 303, 388, 429, 576, 591, 614, 649, 662, 668, 700], "ζ = 1": [74, 91, 99, 171, 195, 218, 263, 271, 295, 387, 429, 580, 587, 617, 643, 667, 676, 693]}, "(0, 0, ζ)": {"ζ = 0": [0, 0, 0, 90, 179, 228, 243, 274, 356, 369, 428, 569, 570, 606, 627, 671, 687, 702], "ζ = 1/8*": [45, 47, 99, 128, 210, 229, 238, 266, 353, 355, 446, 571, 572, 609, 637, 662, 668, 705], "ζ = 1/4": [96, 97, 185, 191, 228, 235, 249, 267, 321, 354, 476, 554, 570, 629, 631, 644, 654, 714], "ζ = 3/8*": [143, 145, 215, 231, 238, 241, 252, 286, 314, 351, 497, 530, 565, 598, 629, 631, 678, 727], "ζ = 1/2": [168, 171, 202, 223, 243, 256, 268, 281, 331, 349, 503, 520, 574, 578, 619, 624, 692, 734]}}, "density_of_states": {"bin_width_cm-1": 40, "percent_of_modes": [0, 1, 4, 6, 8, 13, 9, 4, 7, 2, 1, 2, 3, 4, 9, 9, 7, 5, 4]}, "mean_frequency_cm-1": 395, "mean_frequency_by_element_cm-1": {"Ni": 250, "Pt": 205, "O": 479}, "debye_temperature_of_the_mean_frequency_K": 758, "widest_gap_cm-1": 23, "branch_groups": [{"branches": 10, "range_cm-1": [0, 389], "kinetic_energy_percent": {"O": 44, "Ni": 28, "Pt": 28}}, {"branches": 8, "range_cm-1": [412, 744], "kinetic_energy_percent": {"O": 95}}], "zero_point_energy_meV_per_atom": 73.5, "vibrational_free_energy_meV_per_atom": {"50 K": 73, "100 K": 72, "200 K": 65, "298 K": 51, "600 K": -27, "1000 K": -185}, "vibrational_entropy_J_per_K_mol_atoms": {"50 K": 0.8, "100 K": 3.6, "200 K": 10.7, "298 K": 17.1, "600 K": 31.6, "1000 K": 43.7}, "isochoric_heat_capacity_J_per_K_mol_atoms": {"50 K": 2.0, "100 K": 6.7, "200 K": 13.9, "298 K": 18.1, "600 K": 22.8, "1000 K": 24.1}, "isochoric_specific_heat_at_298_K_J_per_g_K": 0.342, "mean_on_site_force_constant_N_per_m": {"Ni": 248, "Pt": 723, "O": 250}, "rms_displacement_along_one_axis_at_298_K_Å": null, "rms_displacement_along_one_axis_at_0_K_Å": null, "rms_displacement_by_axis_at_298_K_Å": null}, "ground_state": {"method": "r²SCAN+U", "program": "dft", "energy_above_hull_meV_per_atom": 40, "magnetic_order": "antiferromagnetic"}, "notes_on_the_results": {"notes": ["No mode is imaginary at the wavevectors that were calculated. Between them the interpolation dips to 11i cm⁻¹ in a few modes, which is probably its own error. Calculated directly at q = (0, 1/4, 0), where it gave 10i, the lowest mode is 22 cm⁻¹.", "The zone's boundary is listed only where a wave doubles the cell. The softest mode there has 68% of its kinetic energy on Pt, 17% on Ni and 15% on O, and moves the atoms mostly along a.", "The displacements are unsettled and may be far off, and the sums at 50 to 200 K are less sure than the rest, since they rest on the longest waves, which the interpolation makes too soft.", "It's calculated as a metal, without LO–TO splitting, so if the real crystal has a gap, the top of each band of modes may be too low.", "The forces are those of its calculated antiferromagnetic order at 0 K.", "The dispersion's lines are in the reciprocal axes of the conventional cell, and run from Γ up to the wave that doubles the primitive cell. A point with * is interpolated, which is least sure for the lowest branches, and can make a real mode imaginary. On a superlattice under 10 Å across, a low mode with * can be off by half or more, as one was in our test of HfVGe. Here the interpolation may well make the lowest modes too soft.", "The remaining notes are on the crystal's structure and ground state.", "The crystal comes out as a metal with its U, which suits insulators: a U favours moments, and an order of charges or orbitals that would open a gap can be missed."]}, "run_times": {"this_property": ["r²SCAN+U single point, 47 runs (spin-polarised): from 21 s (12 atoms, 896 k-points) to 6.3 min (48 atoms, 192 k-points) on 16 vCPUs (AMD EPYC), summing to 88 min.", "phonopy, phonon spectrum and thermal properties from given force constants (6 atoms): 1 s on 4 vCPUs (Intel Xeon).", "phonopy, phonon density of states from given force constants (6 atoms): 1 s on 4 vCPUs (Intel Xeon).", "phonopy, phonon dispersion from given force constants (6 atoms): 1 s on 4 vCPUs (Intel Xeon).", "Together these used 23 vCPU-hours."]}}